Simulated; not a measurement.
{"formula": "C12H12FeO6", "space_group": "P2_1/c", "property": "electric field gradients and quadrupole couplings", "method": {"name": "r²SCAN+rVV10", "program": "dft", "known_error": "In our tests on 74 crystals, none a known magnet or with a U, 83 quadrupole couplings lay typically 10% from the measured ones, but small ones can be far off, and in four salts with nearly degenerate d orbitals Fe's Mössbauer splittings were mostly 1.6 to 3 times too large."}, "notes": ["The gradients are for atoms at rest. Vzz is the tensor's principal value of largest size. A coupling is the size of eQVzz/h, for the isotope's tabulated quadrupole moment Q (Stone, IAEA, INDC(NDS)-0833, 2021). A site's number counts its element's sites in the structure's order.", "The gradients are those of the magnetic state, whose order, uneven filling of the orbitals or slight distortion can give a site a gradient or an asymmetry that the structure's symmetry forbids. Where it makes a site's atoms differ, the largest is given. An NQR line leaves out the hyperfine field of that order, which would split it.", "Our tests had no ²H. Where water or a CH₃, NH₃ or NH₄ group turns, a measured coupling is an average, and can be far smaller.", "The remaining notes are on the crystal's structure and ground state.", "Without a U, the gap in r²SCAN+rVV10 of a compound with moments on an open d shell can be several times too narrow.", "r²SCAN+rVV10 can choose the wrong magnetic order, or give one to a crystal that really has none."], "caution": "The crystal's structure or ground state is in some doubt; see the notes after the results.", "structure": {"cell": {"a": 12.787, "b": 6.198, "c": 7.256, "beta": 93.32}, "sites": [["Fe", "2a", 0, 0, 0], ["H", "4e", 0.0823, 0.1008, 0.4106], ["H", "4e", 0.0796, 0.1199, 0.6266], ["H", "4e", 0.2437, 0.0778, 0.1126], ["H", "4e", 0.2969, 0.6059, 0.2083], ["H", "4e", 0.3659, 0.2133, 0.4662], ["H", "4e", 0.4594, 0.6501, 0.1454], ["C", "4e", 0.1466, 0.7506, 0.7533], ["C", "4e", 0.2532, 0.7448, 0.6932], ["C", "4e", 0.2946, 0.5626, 0.6258], ["C", "4e", 0.3989, 0.5356, 0.564], ["C", "4e", 0.4252, 0.1615, 0.9814], ["C", "4e", 0.4764, 0.6969, 0.5811], ["O", "4e", 0.0791, 0.2045, 0.5133], ["O", "4e", 0.0884, 0.5822, 0.7395], ["O", "4e", 0.1141, 0.5741, 0.3203]], "relaxed_in": "r²SCAN+rVV10", "starting_structure": "a measured one from the Crystallography Open Database"}, "values": {"sites": {"Fe": {"Vzz_1e21_V_per_m2": 14.8, "asymmetry": 0.21}, "H1": {"Vzz_1e21_V_per_m2": 3.18, "asymmetry": 0.15, "isotope": "2H", "quadrupole_coupling_size_MHz": 0.219, "highest_NQR_line_MHz": 0.173}, "H2": {"Vzz_1e21_V_per_m2": 3.69, "asymmetry": 0.15, "isotope": "2H", "quadrupole_coupling_size_MHz": 0.255, "highest_NQR_line_MHz": 0.201}, "H3": {"Vzz_1e21_V_per_m2": 2.72, "asymmetry": 0.06, "isotope": "2H", "quadrupole_coupling_size_MHz": 0.188, "highest_NQR_line_MHz": 0.144}, "H4": {"Vzz_1e21_V_per_m2": 2.89, "asymmetry": 0.07, "isotope": "2H", "quadrupole_coupling_size_MHz": 0.2, "highest_NQR_line_MHz": 0.154}, "H5": {"Vzz_1e21_V_per_m2": 2.83, "asymmetry": 0.06, "isotope": "2H", "quadrupole_coupling_size_MHz": 0.196, "highest_NQR_line_MHz": 0.15}, "H6": {"Vzz_1e21_V_per_m2": 2.86, "asymmetry": 0.06, "isotope": "2H", "quadrupole_coupling_size_MHz": 0.198, "highest_NQR_line_MHz": 0.151}, "C1": {"Vzz_1e21_V_per_m2": 3.49, "asymmetry": 0.63}, "C2": {"Vzz_1e21_V_per_m2": 2.01, "asymmetry": 0.7}, "C3": {"Vzz_1e21_V_per_m2": 3.87, "asymmetry": 0.29}, "C4": {"Vzz_1e21_V_per_m2": 2.79, "asymmetry": 0.18}, "C5": {"Vzz_1e21_V_per_m2": 3.01, "asymmetry": 0.24}, "C6": {"Vzz_1e21_V_per_m2": 3.0, "asymmetry": 0.13}, "O1": {"Vzz_1e21_V_per_m2": -14.1, "asymmetry": 0.65, "Vzz_axis": "at 85° to the line to its nearest atom, an H", "isotope": "17O", "quadrupole_coupling_size_MHz": 8.75, "highest_NQR_line_MHz": 2.45}, "O2": {"Vzz_1e21_V_per_m2": -14.0, "asymmetry": 0.63, "Vzz_axis": "at 90° to its shortest bond (to C)", "isotope": "17O", "quadrupole_coupling_size_MHz": 8.69, "highest_NQR_line_MHz": 2.44}, "O3": {"Vzz_1e21_V_per_m2": -13.1, "asymmetry": 0.58, "Vzz_axis": "at 86° to its shortest bond (to C)", "isotope": "17O", "quadrupole_coupling_size_MHz": 8.14, "highest_NQR_line_MHz": 2.31}}}, "ground_state": {"method": "r²SCAN+rVV10", "program": "dft", "energy_above_hull_meV_per_atom": 169, "magnetic_order": "ferromagnetic", "kind_of_order_is_decided_in_this_method": false}, "notes_on_the_results": {"notes": ["By Löwdin's projections, O1's p orbital along the axis of Vzz holds 1.95 electrons, and the two across it 1.58 each on average; O2's p orbital along the axis of Vzz holds 1.86 electrons, and the two across it 1.53 each on average; O3's p orbital along the axis of Vzz holds 1.84 electrons, and the two across it 1.52 each on average. These counts move charge from anions to cations, so they compare only between sites with like neighbours, and to about 0.03 electron. In our tests such counts followed large changes of a gradient, but not always those of about 10%.", "The remaining notes are on the crystal's structure and ground state.", "Its volume ends 7% smaller than in the measured structure from which it began.", "The magnetic order is undecided, since the lowest states are too close to rank with confidence.", "The gap depends on the order: in r²SCAN+rVV10 and on the same k-points, another state, with opposed spins and no net moment, has a gap that is 0.11 eV wider."]}, "run_times": {"this_property": ["r²SCAN+rVV10 single point with electric field gradients (62 atoms, 80 k-points, spin-polarised): 75 s on 16 vCPUs (AMD EPYC).", "r²SCAN+rVV10 single point (62 atoms, 80 k-points, spin-polarised): 1.7 min on 16 vCPUs (AMD EPYC).", "Together these used 48 vCPU-minutes."]}}